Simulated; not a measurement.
{"formula": "HfI4", "space_group": "C2/c", "property": "point defect", "of": {"defect": "Sc on Hf's site"}, "method": {"name": "r²SCAN+rVV10 supercell at one k-point, searched from several starting structures in PBEsol, corrected for its size, and set against HSE06's band edges", "program": "VASP 6.6.1, with our DFT code for the band edges and the permittivity, and pydefect 0.10.1 for the correction", "known_error": "Twenty-four acceptors' levels were 0.26 eV from measured ones on average, and mostly too deep, and localised holes were up to 0.8 eV too deep; formation energies were 0.5 eV off for Schottky and Frenkel pairs, nearly all in halides, and a like calculation of neutral oxygen vacancies was 0.8 eV off."}, "notes": ["Charges from +1 to −1 were calculated, in a supercell of 60 atoms whose images lie 11.8 Å apart. There, at one mean-value k-point, away from Γ, VASP relaxed nine defect structures with PBEsol, and then, with r²SCAN+rVV10, the best at each charge that the defect held. A relaxation stops, often at its first step in the second functional, once it is predicted to gain under 4 meV more in the first or 8 meV in the second, and that gain is counted. One that runs out of steps may have up to 50 meV left. The size correction (after Kumagai and Oba) uses a static permittivity of 5.5 to 9.0 by axis.", "Where Sc has a partly filled d or f shell, its levels are less sure, since r²SCAN misplaces such a shell.", "The remaining notes are on the crystal's structure and ground state.", "The gap of a halide in r²SCAN+rVV10 is typically 25 to 35% too narrow, by our tests.", "With spin–orbit coupling a gap in r²SCAN+rVV10 is usually too narrow, so it needn't be nearer the real one than the gap without."], "caution": "Some of these results are doubtful; see the notes after them.", "structure": {"cell": {"a": 11.801, "b": 11.813, "c": 12.918, "beta": 116.36}, "sites": [["Hf", "8f", 0.0772, 0.1385, 0.1248], ["I", "8f", 0.0535, 0.3658, 0.115], ["I", "8f", 0.0633, 0.1161, 0.6201], ["I", "8f", 0.1742, 0.1172, 0.37], ["I", "8f", 0.1898, 0.3759, 0.8645]], "relaxed_in": "r²SCAN+rVV10", "starting_structure": "a measured one from the Crystallography Open Database"}, "values": {"host_band_gap_eV": 2.86, "stable_charges": [0, -1], "further_charges_may_be_stable": true, "transition_levels": [{"charges": "0/-1", "above_valence_band_eV": 1.19, "below_conduction_band_eV": 1.68, "kind": "hole localised at the defect"}], "formation_energy_with_fermi_level_at_valence_band_top_eV": {"+1": 1.63, "0": 1.38, "-1": 2.57}, "formation_energy_with_fermi_level_in_mid_gap_eV": 1.14, "growth_for_these_energies": {"favours_the_defect": "most", "chemical_potentials_from_elements_at_0_K_eV": {"Sc": -2.57, "Hf": -0.88}, "in_equilibrium_with": ["I₂ gas at 1000 K and 1 bar", "solid ScI₃ (structure by analogy)"]}, "unpaired_electrons": {"0": 1, "-1": 0}, "capture_of_a_carrier": {"charge_before": 0, "captures": "electron", "zero_phonon_line_eV": 1.68, "relaxation_energy_eV": 0.75, "mean_phonon_energy_meV": 16, "huang_rhys_factor": 48.3, "classical_barrier_to_nonradiative_capture_eV": 0.29, "emission_peak_if_radiative_eV": 0.93, "emission_width_at_300_K_eV": 0.47}}, "ground_state": {"method": "r²SCAN+rVV10", "program": "our DFT code", "energy_above_hull_meV_per_atom": 0, "magnetic_order": "none"}, "notes_on_the_results": {"notes": ["Aligned by the mean electrostatic potential, HSE06's valence-band top lies 0.31 eV below r²SCAN+rVV10's, and its conduction-band bottom 0.24 eV above r²SCAN+rVV10's, whose gap is 2.31 eV with the supercell's settings. These values leave out spin–orbit coupling, which narrows the ground state's gap by 0.28 eV. Unless it is said below, a deep level stays put while those edges move, so its depth changes by that edge's shift.", "At the level (0/−1) the hole is localised on a pair of I that were 4.14 Å apart. Its energy is taken from the orbital that it empties, in the distorted cell with that orbital filled, since r²SCAN would spread it out, and moves with the valence-band top from r²SCAN to HSE06. It isn't known whether the defect can turn positive, since no starting structure put a second hole into the first one's distortion.", "At a charge of −1, it has 6 I at 2.71 to 3.06 Å, where Hf had 6 I at 2.70 to 3.01 Å. At a charge of 0 the defect has the localised hole. It is shared by two I, which close from 4.14 to 3.42 Å and hold 46% of its orbital each.", "At a charge of +1 it or the atoms near it can rearrange, but the best such structure that was found misses being stable by 0.25 eV where it comes nearest: it has 6 I at 2.79 to 3.00 Å, where Hf had 6 I at 2.70 to 3.01 Å, and lies 0.6 Å off the site, and 2 I atoms have moved 0.7 to 0.8 Å off their sites, and two I have formed a bond of 2.77 Å.", "At a charge of 0 the defect can capture an electron from the conduction-band bottom, which frees 1.68 eV. The atoms then move, by 7.9 amu^½ Å in mass-weighted distance, and give 0.75 eV to phonons, so the emission peaks at 0.93 eV. Of that relaxation, 0.09 eV is the correction for the cell's size, mostly for the ions' polarisation beyond it. The motion and its forces are only those within the cell. By the forces that set off that motion, the phonons' mean energy is 16 meV, and so the Huang–Rhys factor is 48. That makes the band 0.25 eV wide at half its height in the cold, and 0.47 eV at 300 K. The two states' parabolas cross 0.29 eV up, which is the classical barrier to capture without light. Any error in HSE06's gap passes into these energies. Stiff modes rule the phonons' mean energy, so the Huang–Rhys factor is a lower bound. In our tests in GaN, this method's emission peaks were 0.15 to 0.9 eV too low.", "By this method a hole also traps itself in the perfect crystal, by 0.23 eV, so no more than the rest of its depth binds it to the defect.", "I₂ is taken as no richer than at 1000 K and 1 bar, and all else is at 0 K. With the Fermi level less than 0.29 eV below the conduction-band bottom its energy is below zero, so it would form until it had pushed the Fermi level back.", "Only the nearest neighbours are listed, so longer bonds may be left out. HSE06 often makes so wide a gap too narrow, by a few tenths of an eV or, in the widest, by over 2 eV, so levels may lie further from one edge or both than is given, and one just inside the true gap may be missed. The edges' error also passes into the formation energies of charged states, and of those with a shallow or localised carrier.", "The remaining notes are on the crystal's structure and ground state.", "The ground state's band edges weren't searched for again with spin–orbit coupling, so its gap with that may be too wide."]}, "run_times": {"this_property": ["Our DFT code, r²SCAN single point (20 atoms, 12 k-points): 16 s on 4 vCPUs (AMD EPYC).", "Our DFT code, r²SCAN single point (20 atoms, 75 k-points): 20 s on 16 vCPUs (AMD EPYC).", "Our DFT code, r²SCAN single point with band energies, 2 runs (20 atoms): 16 s (30 k-points, bands at 4 k-points) and 37 s (12 k-points, bands at 42 k-points) on 16 vCPUs.", "Our DFT code, r²SCAN single point with band energies (20 atoms, 12 k-points, bands at 5 k-points): 25 s on 4 vCPUs (AMD EPYC).", "Our DFT code, HSE06 single point with band energies (20 atoms, 12 k-points, bands at 1 k-point): 6.4 min on 32 vCPUs (Intel Xeon).", "Our DFT code, r²SCAN DFPT Γ-point phonons, permittivity and Born charges with their ground state (20 atoms, 24 k-points, further k-points of its own for the field's response): 4.4 min on 16 vCPUs (Intel Xeon).", "pydefect, finite-size charge corrections, 17 runs: 2 to 5 s each on 4 vCPUs (Intel Xeon), summing to 48 s.", "Its runs, timed or not, include those on the perfect crystal, and any on an element, but not those behind its hull of competing phases."]}}